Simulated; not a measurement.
{"formula": "Fe2Ni3Ir", "space_group": "P2_1/m", "property": "plasma frequency and Fermi velocity", "method": {"name": "r²SCAN", "program": "The DFT code and BoltzTraP2 26.3.1", "known_error": "In our tests on 28 metals, its plasma frequencies missed the measured ones by 13% in the median and were mostly too high, most of all in the magnets Fe and FeSn, at 1.7 and 2.6 times the measured."}, "notes": ["BoltzTraP2 interpolated the bands from 2860 irreducible k-points. The sums over the Fermi surface are at 300 K, without spin–orbit coupling. The plasma frequency is Drude's, unscreened. All electrons are taken to have one mean free path λ, which isn't calculated. Correlations that make electrons heavier are left out.", "These are the figures of the magnetic order that is given, and can change much with that order.", "The remaining notes are on the crystal's structure and ground state.", "r²SCAN puts the magnetic metals Cr, Fe and Co too low in energy beside many of their compounds, so one that has been made can seem unstable, most of all where that element is among its competing phases.", "The magnetic orders were compared without spin–orbit coupling, which is strong on Ir, and can change which is lowest.", "r²SCAN can give a metal moments that are too large, or that the real one lacks, and can choose the wrong order."], "structure": {"cell": {"a": 5.121, "b": 3.645, "c": 7.586, "beta": 91.53}, "sites": [["Fe", "2e", 0.13, 0.25, 0.0875], ["Fe", "2e", 0.6504, 0.25, 0.4118], ["Ni", "2e", 0.114, 0.25, 0.7542], ["Ni", "2e", 0.123, 0.25, 0.4196], ["Ni", "2e", 0.6356, 0.25, 0.0815], ["Ir", "2e", 0.6126, 0.25, 0.7456]], "relaxed_in": "r²SCAN", "starting_structure": "a calculated one from the Alexandria database"}, "values": {"plasma_frequency_eV": 4.42, "rms_fermi_velocity_1e5_m_per_s": 4.37, "resistivity_times_mean_free_path_1e-16_ohm_m2": 13.6, "lowest_plasma_frequency_eV": 4.24, "highest_plasma_frequency_eV": 4.76, "resistivity_times_mean_free_path_along_best_axis_1e-16_ohm_m2": 12.5, "resistivity_times_mean_free_path_along_worst_axis_1e-16_ohm_m2": 16.6, "spin_polarisation_of_current_percent": 54}, "ground_state": {"method": "r²SCAN", "program": "dft", "energy_above_hull_meV_per_atom": 42, "magnetic_order": "ferromagnetic"}, "notes_on_the_results": {"notes": ["The plasma frequency is 4.76 eV along a, 4.26 along b and 4.24 normal to the ab plane, with a root mean square of 4.42.", "The resistivity times λ is 12.5 × 10⁻¹⁶ Ω m² at 3° from the normal to the bc plane, 12.6 along b and 16.6 at 3° from c, with a harmonic mean of 13.6.", "The mean plasma frequency is 3.88 eV for the majority spin and 2.13 eV for the minority spin, which add in squares. In these sums the two spins have 0.12 and 0.34 states per eV and atom, with root-mean-square velocities of 7.56 and 2.44 × 10⁵ m/s. With one relaxation time, the current's spin polarisation is 54%, in favour of the majority spin."]}, "run_times": {"this_property": ["r²SCAN single point with band energies, 22 runs (12 atoms, 630 k-points, spin-polarised): from 26 s to 45 s (both of those: bands at 318 k-points) on 16 vCPUs, summing to 13 min.", "BoltzTraP2, band interpolation and Boltzmann transport, 4 runs (12 atoms, 19 bands): from 20 s (150 irreducible k-points) to 1.9 min (2,860 irreducible k-points) on 4 vCPUs (AMD EPYC), summing to 3.4 min.", "Together these used 3.8 vCPU-hours."]}}